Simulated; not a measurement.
{"property": "binding of a point defect to a dislocation", "host": "AlN", "host_structure": "wurtzite", "dislocation": "threading edge (a-type) dislocation", "burgers_vector": "1/3⟨11-20⟩, 3.11 Å long", "line": "[0001]", "glide_plane": "{1-100}", "form": "4 ring (rings as seen along the line)", "defect": "Cd in place of Al", "series": ["Substitutes for Al, and its vacancy, at the threading edge (a-type) dislocation (4 ring) in AlN, by defect", "Cd in place of Al at the dislocations of AlN, by dislocation"], "definition": "The defect's energy in the perfect crystal less that at its best place found at the core, each over the same cell without it, so that a positive value means attraction. The defect is defined by the atoms added and removed, and may take any shape. The main value has the Fermi level at the middle of each method's own gap, and on each side the charge that HSE06 makes stable there, among those found. The cores' own bands keep their filling.", "cell": "A periodic cell of 680 atoms, 10.0 Å long along the line, has two straight dislocations of opposite sign. Each lies 18 Å from the nearest other, and the cell was strained to cancel its mean stress, except along the line. One dislocation takes the defect.", "method": "Plane-wave PAW DFT in our DFT code, at 0 K, with no vibrations or spin–orbit coupling. Every run has a cutoff of 330 eV (the middle of its fade, and below the program's default for many elements) and Gaussian smearing of 0.01 eV. r²SCAN relaxed the structures, at its own lattice. The values in HSE06 and a dielectric-dependent r²SCAN hybrid (23.6% exact exchange, which is 1/ε∞ in r²SCAN) are single points on those. Each supercell's energy follows our DFT code's search for lower electronic states, magnetic ones included. The reference is a perfect supercell of 672 atoms with the same length along the line. Forces are under 0.02 eV/Å, at the k-point (¼, ¼, ¼). Charged cells have Kumagai and Oba's correction, with r²SCAN's static permittivity (a mean of 8.2), and the two cells are aligned by the potential at the atoms farthest from the cores. A charge counts only where our own test finds its carriers bound to the defect, and not spread through the cell or along a core. A carrier that only a hybrid's own relaxation would trap is missed.", "search": "At the core the learned potential PET-MAD made 63 relaxations, from unlike sites and from random leaps. At each charge of the main search another learned potential relaxed 42 starts. DFT relaxed 17 structures: the lowest of those and some sites picked for their strain or bonding, and at other charges its own lowest. The perfect crystal was searched likewise, with 6 in DFT.", "known_errors": "This kind of calculation missed its small check against measurements. In Si, r²SCAN binds neutral O 44% and neutral B 90% more strongly than measured, and neutral Au 53% more weakly, though measurements average over sites. A weaker check of sites, mostly against images of nitride alloys, passed with 9 of 10: in eight cases in GaN, AlN and diamond (four from one experiment) r²SCAN puts the solute on the observed side of the core, as its size alone would, and in GaN it picks the dislocation that gathers more Al, but not the one that gathers more Mg. Binding energies in other hosts, and the charge levels, are unchecked. In 15 repeats, a cell with 1.8 times the atoms changed r²SCAN's binding by 0.025 eV (3%) on average, and by up to 0.08 eV (20%) for a charged dopant in GaAs. In 5, a longer line changed it by 0.016 eV (1%) on average. In 29 random cases, two searches from different seeds, one twice as wide and neither with exchanges of atoms, gave main values within 0.05 eV in 25. For a vacancy and an interstitial in SiC they differed by 0.6 and 0.7 eV (19 and 66%). In 6 cases the energy at some charge differed by over 0.1 eV, so the other charges and the levels are less sure. On 67 bindings in 14 semiconductors, r²SCAN in VASP differed by 0.024 eV (2%) on average, and at most by 0.18 eV (43%), for Cu in InP. That leaves out five in which VASP ended in another spin state, and those in which it gave no value. In 58 tests of r²SCAN, PBEsol and RPBE on small cells, these settings gave forces within 0.5% of those at 600 eV with the default cores.", "doubts": ["Some of these results are doubtful; see the notes after them."], "charge": {"at_the_core": -1, "in_the_perfect_crystal": -1}, "binding_energy_eV": {"r²SCAN": 2.3, "HSE06": 2.21, "dielectric-dependent r²SCAN hybrid": 2.45}, "by_charge": {"+3": {"r²SCAN at the core": "not calculated", "r²SCAN in the perfect crystal": "leaves holes in a band"}, "+1": {"r²SCAN at the core": "leaves holes in a band", "r²SCAN in the perfect crystal": "4 N at 2.11–2.21 Å, 2.0 μB"}, "0": {"r²SCAN at the core": "4 N at 2.20–2.55 Å, 1.0 μB", "r²SCAN in the perfect crystal": "4 N at 2.14–2.23 Å, 1.0 μB", "binding_eV": {"r²SCAN": 2.56, "HSE06": 2.66}}, "−1": {"r²SCAN at the core": "5 N + 1 Al at 2.32–2.88 Å, 0.0 μB", "r²SCAN in the perfect crystal": "4 N at 2.17–2.18 Å, 0.0 μB", "binding_eV": {"r²SCAN": 2.3, "HSE06": 2.21}}, "−2": {"r²SCAN at the core": "5 N + 1 Al at 2.33–2.88 Å, 1.0 μB, but not stable while the clean core is neutral, so the core itself may hold these carriers", "r²SCAN in the perfect crystal": "not calculated"}}, "charge_levels": {"about": "Transitions between the charges that count, in eV above the perfect crystal's valence edge, so with no shallow, hydrogen-like ones. HSE06 has only the charges that r²SCAN makes stable in or near its gap, at the core or in the crystal. The core's are given only within the window in which the clean core stays neutral, as judged by the clean array's bands and by opening a bond to trap two carriers, with like trials of one. Here it's narrowed by a deeper trap, which separate runs found by relaxing a guest's charged form without the guest.", "r²SCAN": {"crystal's_gap": 4.91, "in_the_perfect_crystal": {"0/−1": 0.66}, "window": [0.56, 3.09], "binding_eV_with_the_Fermi_level_at_the_window's_ends": [2.56, 2.3]}, "HSE06": {"crystal's_gap": 5.59, "in_the_perfect_crystal": {"+1/0": 0.31, "0/−1": 1.01}, "window": [0.63, 3.72], "binding_eV_with_the_Fermi_level_at_the_window's_ends": [2.66, 2.21]}}, "by_place": {"about": "r²SCAN's binding at each unlike place that it relaxed, with the charge −1 there and in the perfect crystal. It leaves out 1 where the defect didn't hold that charge or the other dislocation changed, which may be lower.", "columns": ["x from the core's middle (Å)", "y", "the clean site's volume (% over the crystal's)", "nearest atoms", "binding (eV)"], "rows": [[0.0, 0.5, 8.5, "5 N + 1 Al at 2.32–2.88 Å", 2.3], [1.7, 1.3, 11.4, "4 N at 2.21–2.48 Å", 2.25], [-1.8, 1.4, 12.4, "4 N at 2.21–2.53 Å", 2.11], [13.2, -0.7, -1.1, "4 N at 2.16–2.17 Å", -0.1, "between the dislocations"], [0.0, -2.6, -8.9, "4 N at 2.07–2.18 Å", -0.89]]}, "structures_in_r²SCAN": {"about": "Of the main states. Atoms are given in Å from the guest, with z along the line, and at the core y normal to {1-100}. The crystal's nearest neighbours are 1.89 Å apart. A Löwdin charge depends on its basis, and suits only a comparison of the two places.", "clean_core": {"period_ang": 4.98, "in_4.98_ang_of_line": {"rings_of_3_4_5_or_7_atoms": {"4": 2}, "atoms_without_their_four_usual_neighbours": {"Al bonded to 5 N": 1, "N bonded to 5 Al": 1}}, "shortest_and_longest_bonds_ang": {"Al–N": [1.82, 2.23]}, "least_and_greatest_bond_angle_deg": [71, 149]}, "at_the_core": {"ang_from_the_core's_middle": 0.5, "side": "away from the extra half-plane (stretched)", "clean_site's_Voronoi_volume_percent_over_the_crystal's": 8.5, "clean_site's_neighbours": {"N": 5}, "electron's_potential_energy_at_the_clean_site_over_the_far_atoms'_eV": -1.18, "nearest_atoms": "5 N + 1 Al at 2.32–2.88 Å", "ang_off_its_site": 0.23, "host_atoms_that_moved_over_0.3_bonds": 0, "Lowdin_charge_e": 1.53, "moment_added_to_the_cell_muB": 0.0, "charge_correction_eV": 0.06, "atoms": ["Cd 0.00 0.00 0.00", "N 2.01 1.04 -0.53", "N -1.32 -1.84 -0.59", "N -2.07 1.08 -0.51", "N 1.39 -1.89 -0.58", "N 0.02 -0.12 2.46", "Al 0.03 -2.88 0.05", "N 0.29 -0.25 -3.01", "Al 1.83 0.94 -2.40", "Al 1.73 2.75 0.10", "Al -1.20 -1.86 -2.40", "Al -1.77 2.80 0.12", "Al -2.08 1.11 -2.34", "Al 1.31 -1.88 -2.40", "Al 1.78 0.97 2.66"]}, "in_the_perfect_crystal": {"nearest_atoms": "4 N at 2.17–2.18 Å", "ang_off_its_site": 0.0, "host_atoms_that_moved_over_0.3_bonds": 0, "Lowdin_charge_e": 1.56, "moment_added_to_the_cell_muB": 0.0, "charge_correction_eV": 0.07, "atoms": ["Cd 0.00 0.00 0.00", "N -1.78 -1.03 -0.69", "N 0.00 2.05 -0.69", "N 1.78 -1.03 -0.69", "N 0.00 0.00 2.18", "N 0.00 0.00 -3.09", "Al -1.57 -0.90 2.52", "Al 0.00 1.81 2.52", "Al 1.57 -0.90 2.52", "Al 0.00 1.82 -2.53", "Al -1.58 -0.91 -2.53", "Al 1.58 -0.91 -2.53", "Al -3.14 -0.01 -0.02", "Al -1.58 -2.71 -0.02", "Al 1.58 -2.71 -0.02", "Al -1.56 2.73 -0.02", "Al 3.14 -0.01 -0.02", "Al 1.56 2.73 -0.02"]}}, "notes_on_the_results": {"doubts": ["With the guest replaced by Al again, the dislocation relaxed up to 0.23 eV below the clean cell in r²SCAN. In every method such a fall is taken off the binding of each state whose core has changed in that way, which the main one's hasn't. A state that is only about halfway there is unsure by the whole fall, and a level includes any difference between its two charges' falls."]}, "run_times": ["r²SCAN relaxation of the host alone in the dipole's cell, with a search for lower electronic states, in our DFT code (680 atoms): 462 s on 16 vCPUs (AMD EPYC).", "a search of a defect's sites and shapes, with the learned potential PET-MAD, 2 runs (672 to 680 atoms): 283 to 325 s each on 16 vCPUs (AMD EPYC).", "r²SCAN relaxation of the defect in the dipole's cell, with a search for lower electronic states, in our DFT code, 17 runs (680 atoms): 24 to 155 s each on one H100.", "relaxations with a learned potential, and not DFT, 8 runs (672 to 680 atoms): 5 to 22 s each on one shared H100.", "r²SCAN relaxation of the host after the guest has left, in the dipole's cell, with a search for lower electronic states, in our DFT code, 4 runs (680 atoms): 25 to 27 s each on one H100.", "HSE06 single point of the defect in the dipole's cell, with a search for lower electronic states, in our DFT code, 3 runs (680 atoms): 41 to 55 s each on one H100.", "HSE06 single point of the host alone in the dipole's cell, with a search for lower electronic states, in our DFT code (680 atoms): 38 s on one H200.", "HSE06 single point of the host after the guest has left, in the dipole's cell, with a search for lower electronic states, in our DFT code (680 atoms): 40 s on one H100.", "r²SCAN relaxation of carriers that the clean core traps, in the dipole's cell, with a search for lower electronic states, in our DFT code, 4 runs (680 atoms): 784 to 5,592 s each on 16 vCPUs (AMD EPYC, Intel Xeon).", "r²SCAN relaxation of the host after the guest has left, in the dipole's cell, with a search for lower electronic states, in our DFT code (680 atoms): 2,333 s on 16 vCPUs (Intel Xeon).", "HSE06 single point of carriers that the clean core traps, in the dipole's cell, with a search for lower electronic states, in our DFT code (680 atoms): 1,411 s on 32 vCPUs (Intel Xeon).", "HSE06 single point of the host after the guest has left, in the dipole's cell, with a search for lower electronic states, in our DFT code (680 atoms): 1,830 s on 32 vCPUs (Intel Xeon).", "dielectric-dependent r²SCAN hybrid single point of the defect in the dipole's cell, with a search for lower electronic states, in our DFT code (680 atoms): 55 s on one H100.", "dielectric-dependent r²SCAN hybrid single point of the host alone in the dipole's cell, with a search for lower electronic states, in our DFT code (680 atoms): 60 s on one H200.", "r²SCAN relaxation of the host alone in the perfect supercell, with a search for lower electronic states, in our DFT code (672 atoms): 371 s on 16 vCPUs (AMD EPYC).", "r²SCAN relaxation of the defect in the perfect supercell, with a search for lower electronic states, in our DFT code, 6 runs (672 atoms): 23 to 161 s each on one H100.", "HSE06 single point of the defect in the perfect supercell, with a search for lower electronic states, in our DFT code, 3 runs (672 atoms): 40 to 87 s each on one H100.", "HSE06 single point of the host alone in the perfect supercell, with a search for lower electronic states, in our DFT code (672 atoms): 45 s on one H200.", "dielectric-dependent r²SCAN hybrid single point of the defect in the perfect supercell, with a search for lower electronic states, in our DFT code (672 atoms): 55 s on one H100.", "dielectric-dependent r²SCAN hybrid single point of the host alone in the perfect supercell, with a search for lower electronic states, in our DFT code (672 atoms): 54 s on one H200."]}